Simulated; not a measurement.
{"formula": "HoN", "space_group": "Fm-3m", "property": "an insulator's optical gap, which is its quasiparticle gap less the exciton's binding", "method": {"name": "G₀W₀ with the Wannier–Mott model, starting from the crystal as relaxed in r²SCAN", "program": "dft", "as_run": ["Optical gap by G₀W₀, with the Wannier–Mott model in place of the Bethe–Salpeter equation, in the DFT code, from r²SCAN's states on its structure from r²SCAN. Spin–orbit coupling, phonons and the ions' screening are left out."], "by_quantity": ["optical gap: G₀W₀ and the Wannier–Mott model, for the lowest exciton, which may be dark or indirect; estimated for the indirect exciton, with the direct one at 1.33 eV, and with the binding by the Wannier–Mott model"], "in_general": "The lowest singlet exciton's binding energy is taken off G₀W₀'s gap from r²SCAN, which copper can make 1 eV too low. Spin–orbit coupling, phonons and the ions' screening are left out. The result missed 45 measured optical gaps above 3 eV by 0.4 eV on average, against HSE06's 0.8. It was 0.3 eV too high in d⁰ and f⁰ oxides under 5 eV, probably partly because our basis is incomplete, and averaged 0.3 too low above 5 eV. The DFT code calculates the quasiparticle levels and solves the equation. Our own scripts extrapolate both in k-points and basis, subtract the binding from the gap, and solve the Wannier–Mott model for an exciton that is too wide.", "caveats": ["No parameter was fitted to measurement, but r²SCAN is G₀W₀'s usual start here because it came nearest to measured gaps in tests, which may have included this crystal.", "Our PAW files hold the 4f electrons of Ho in the core, as those of a trivalent ion, so its 4f moments and levels are left out unless a method treats that shell by name."]}, "notes": ["Optical gap by G₀W₀, with the Wannier–Mott model in place of the Bethe–Salpeter equation, in the DFT code, from r²SCAN's states on its structure from r²SCAN. Spin–orbit coupling, phonons and the ions' screening are left out.", "The 4f electrons of Ho are held in the core, so this is the gap between the other bands, and any 4f level inside it is missed. There is no harder PAW file with that core, so every run has the usual one for Ho."], "caution": "Some of these results are doubtful; see the notes after them.", "values": {"optical_gap_by_G₀W₀_and_the_Wannier–Mott_model_in_eV": "0.9 (estimated for the indirect exciton, with the direct one at 1.33 eV, and with the binding by the Wannier–Mott model)", "energy_of_the_lowest_direct_exciton_by_G₀W₀_and_the_Wannier–Mott_model_in_eV": 1.33, "excess_of_the_least_direct_gap_over_the_band_gap_by_G₀W₀_before_the_exciton_in_eV": 0.44, "binding_energy_of_the_exciton_that_the_optical_gap_counts_in_eV": "0.02 (by the Wannier–Mott model)", "band_gap_by_G₀W₀_before_the_exciton_in_eV": 0.92, "is_found_to_have_a_dark_or_weak_lowest_exciton_with_no_bright_line_within_0.4_eV_(counted_as_no_if_its_brightness_isn't_calculated)": false}, "structure": {"cell": {"a": 4.85}, "sites": [["Ho", "4a", 0, 0, 0], ["N", "4b", 0.5, 0.5, 0.5]], "relaxed_in": "r²SCAN", "starting_structure": "a measured one from the Crystallography Open Database"}, "notes_on_the_results": {"notes": ["Band gap by G₀W₀: 0.92 eV, indirect, from Γ to X. The least direct gap is 1.35 eV, at X.", "The bands' curvature at r²SCAN's least direct gap suggests, by its mean over directions, an exciton with a radius of 52 Å, too wide for the equation's k-meshes, so the equation wasn't tried. The Wannier–Mott model stands in, with r²SCAN's masses and an electronic permittivity of 10.54 by perturbation theory. It gives a binding energy of 0.02 eV. The model is solved variationally, with a hydrogen-like orbit that has its own radius along each axis, since a mean over directions would bind this exciton too weakly. The exciton's brightness isn't calculated.", "Optical gap: 0.90 eV, with a numerical error of about 0.06 eV. That is an estimate of the indirect exciton's energy. Only the direct exciton is calculated, which lies at 1.33 eV, and the indirect one is taken to be bound as strongly. Light makes an indirect exciton only with a phonon, so absorption begins weakly."], "on_the_method": {"caveats": ["The bands' curvature at r²SCAN's least direct gap suggests, by its mean over directions, an exciton with a radius of 52 Å, too wide for the equation's k-meshes, so the equation wasn't tried. The Wannier–Mott model stands in, with r²SCAN's masses and an electronic permittivity of 10.54 by perturbation theory. It gives a binding energy of 0.02 eV.", "Optical gap: 0.90 eV, with a numerical error of about 0.06 eV. That is an estimate of the indirect exciton's energy."], "uncertainty_of_the_calculation": {"optical gap": "0.06 eV"}}}, "run_times": {"this_calculation": ["G₀W₀@r²SCAN quasiparticle energies with their ground state, 7 runs (2 atoms): from 1 s (16 k-points, 73 bands, 100 eV screening cutoff) to 1.9 min (10×10×10 k-mesh, 73 bands, 100 eV screening cutoff) on 4 vCPUs (AMD EPYC), summing to 3.1 min.", "r²SCAN single point with band energies, 3 runs (2 atoms): from 1 s (9×9×9 k-mesh, bands at 44 k-points) to 1 s (11×11×11 k-mesh, bands at 1 k-point) on 4 vCPUs (AMD EPYC), summing to 3 s.", "r²SCAN DFPT permittivity and Born charges with their ground state (2 atoms, 12×12×12 k-mesh, 14×14×14 non-uniform k-mesh for the field's response in a reduced basis): 17 s on 4 vCPUs (AMD EPYC).", "Together these used 14 vCPU-minutes."]}}